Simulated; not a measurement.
{"formula": "BiSbTeSe2", "space_group": "R3m", "property": "refractive index and optical absorption", "method": {"name": "r²SCAN with spin–orbit coupling, by independent particles, with the shift that would give HSE06's gap without the coupling, and without excitons, local fields or phonons", "program": "dft"}, "notes": ["Optical spectrum by independent particles, in the DFT code with r²SCAN and spin–orbit coupling, on the structure that r²SCAN+rVV10 relaxed, without excitons, local fields or phonons. Each transition is smeared by 0.1 eV, which limits how well an onset is placed.", "The remaining notes are on the crystal's structure and ground state.", "Without spin–orbit coupling, the gap in r²SCAN+rVV10 of a compound of Pb, Bi or Po can be far wider than the real one, as it is in PbTe and Bi₂Te₃.", "With spin–orbit coupling a gap in r²SCAN+rVV10 is usually too narrow, so it needn't be nearer the real one than the gap without."], "caution": "Some of these results are doubtful; see the notes after them.", "structure": {"cell": {"a": 4.174, "c": 29.811}, "sites": [["Bi", "3a", 0, 0, 0], ["Sb", "3a", 0, 0, 0.2084], ["Te", "3a", 0, 0, 0.817], ["Se", "3a", 0, 0, 0.3854], ["Se", "3a", 0, 0, 0.6035]], "relaxed_in": "r²SCAN+rVV10", "starting_structure": "a calculated one, made by putting other elements into a structure from the Materials Project or the Crystallography Open Database and relaxing it with the learned potential PET-OMat"}, "values": {"refractive_index_at_589_nm": null, "onset_of_direct_absorption_at_1_per_μm_eV": null}, "ground_state": {"method": "r²SCAN+rVV10", "program": "dft", "energy_above_hull_meV_per_atom": 0, "magnetic_order": "none"}, "notes_on_the_results": {"notes": ["Since the unshifted direct gap with the coupling is so narrow, none of the figures in these notes is given as a value.", "Every transition is moved up by 0.13 eV, which without the coupling would make the least direct gap 0.73 eV, as in HSE06. The coupling narrows r²SCAN's least direct gap by 0.59 eV, to 0.01 eV, which the shift makes 0.14 eV. It narrows r²SCAN's band gap by 0.59 eV, and the same change turns the 0.73 eV in HSE06 into 0.14 eV.", "Averaged over polarisations, absorption reaches 1 per μm (10⁴ cm⁻¹) at 0.29 eV, which is 0.15 eV above the band gap of 0.14 eV, and 10 per μm at 1.01 eV. At 589 nm (2.10 eV) it is 68 per μm.", "Some polarisation reaches 1 per μm at 0.25 eV, and at 0.49 eV all of them do, a spread of 0.24 eV. By axis, it is first reached at 0.25 eV across c and 0.49 eV along c.", "Up to 7 eV, the mean ε₂ has a peak of 36 at 2.2 eV.", "With the ions held, the mean permittivity is 30.37 in the static limit, for a long-wave index of 5.51 and a birefringence of 0.853. At 589 nm the mean refractive index is 5.50 (5.35 across c and 5.86 along c), with a birefringence of 0.517. That photon's energy lies above the direct gap, so the index there is the real part of a complex one, and can change fast with the wavelength. The mean index doesn't rise from 656 nm to 486, where it is 5.58 and 4.40, so it has no Abbe number.", "Sunlight (AM1.5G) offers 69.0 mA/cm² above the band gap of 0.14 eV, of which a film 500 nm thick on a mirror, with no reflection at its front, absorbs 68.0. With only the radiative loss of a perfect absorber with that gap, the film's efficiency would be 0.5%.", "Without the coupling, by the same functional and shift, absorption would reach 1 per μm at 0.92 eV, which is 0.19 eV above its band gap of 0.73 eV; at 589 nm the absorption would be 58 per μm and the index 6.04; the film's efficiency would be 21.6%.", "Local fields would lower the index and the absorption most for light polarised perpendicular to its layers. The shift exceeds the unshifted direct gap with the coupling, so the strength of the absorption near the edge is uncertain. The coupling could be strong enough here to have inverted the bands, which this crystal's symmetry wouldn't show. If it has, this isn't an ordinary insulator's spectrum. With the coupling the unshifted direct gap is under 0.15 eV. In this sum one k-point at so narrow a gap stands for its whole cell of the mesh, or is missed, so the absorption near the edge and the permittivity can be out several times over."], "on_the_method": {"known_error": "Our tests don't cover a spectrum that fails its checks."}}, "run_times": {"this_property": ["r²SCAN single point, 2 runs (5 atoms): 7 s (100 k-points) and 10 s (338 k-points) on 4 vCPUs (AMD EPYC).", "r²SCAN single point with band energies, 2 runs (5 atoms, 200 k-points): 7 s (bands at 3 k-points) and 13 s (bands at 88 k-points) on 4 vCPUs (AMD EPYC).", "HSE06 single point with band energies (5 atoms, 100 k-points, bands at 7 k-points): 20 s on 16 vCPUs (AMD EPYC).", "r²SCAN+SOC single point with band energies (5 atoms, 100 k-points, with a search for the band edges over many further k-points): 31 s on 16 vCPUs (Intel Xeon).", "r²SCAN+SOC ground state and band symmetries (5 atoms, 6×6×6 k-mesh): 26 s on 16 vCPUs (Intel Xeon).", "r²SCAN+SOC single point with independent-particle optics (5 atoms, 200 k-points, 12,800-point k-mesh for the optics, 54 empty bands): 25 min on 16 vCPUs (Intel Xeon).", "r²SCAN single point with independent-particle optics (5 atoms, 200 k-points, 12,800-point k-mesh for the optics, 27 empty bands): 2.3 min on 16 vCPUs (AMD EPYC).", "r²SCAN single point with independent-particle optics (5 atoms, 338 k-points, 27 empty bands): 16 min on 4 vCPUs (AMD EPYC).", "Together these used 8.8 vCPU-hours."]}}